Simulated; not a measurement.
{"title": "Selective deposition: RuO₄ [ruthenium tetroxide] on a layer of the inhibitor butanal on amorphous Si₃N₄ with 4.3 NH₂ and 4.3 NH per nm²", "layer": {"each_molecule_binds_by": "butanal → C₄H₈O*", "note": "The layer is taken as given here, whether or not it would form and last at a process's temperature."}, "notation": "A star marks what is bound to the surface, and an inhibitor's group is written as its formula in square brackets.", "series": [{"series": "Selective deposition: RuO₄ [ruthenium tetroxide] on a layer of butanal on each surface", "what_changes": "the surface"}, {"series": "Selective deposition: each precursor on a layer of butanal on amorphous Si₃N₄ with 4.3 NH₂ and 4.3 NH per nm²", "what_changes": "the precursor"}, {"series": "Selective deposition: RuO₄ [ruthenium tetroxide] on a layer of each inhibitor on amorphous Si₃N₄ with 4.3 NH₂ and 4.3 NH per nm²", "what_changes": "the inhibitor"}], "method": {"slab": "The slab was cut from a glass that learned NEP potentials quenched from the melt, and that r²SCAN+rVV10 relaxed to zero stress. Its lower part is held, and the cut bonds there are capped with H. The learned PET-MAD-S 1.6 annealed both the glass and the slab's top, and r²SCAN+rVV10 then chose among several forms. Learned potentials proposed the layer's packing. For this record DFT relaxed all but the 39 held atoms of the slab's 118 (Si₃₁C₄H₃₆N₄₆O), in a periodic cell of 10.73 by 10.87 Å at 87° (1.16 nm²) that is 27.5 Å high.", "dft": "Plane-wave PAW DFT, with a cutoff of 540 eV (around which the plane waves fade out), the Γ point alone, Gaussian smearing of 0.01 eV and a dipole correction. Each gas is one molecule in a box, at the same cutoff. Structures were converged on r²SCAN+rVV10's own forces, to 0.05 eV/Å, or at worst 0.1, unless a doubt says otherwise, by our optimiser, in which a learned potential only chooses the next point. Each energy is then a single point with a search for lower electronic states, magnetic ones included. The values in HSE06-D3(BJ), optB88-vdW and rev-vdW-DF2 are such single points on r²SCAN+rVV10's structures, and not those methods' own minima or saddles.", "search": "The structures were proposed by the potential PET-MAD (PET-MAD-S 1.6, learned from r²SCAN without spin), with D3(BJ) added. For binding, the whole precursor was dropped on the layer from up to 32 starts, and the lowest were briefly annealed with the layer. A reaction's own start counts as bound too, unless the potential's way in to it has a hump that would hinder it. A lower start behind such a hump is noted, or listed as a reaction if it binds by over 1.8 eV. Each search's energies count from the lowest, in DFT, of a few forms of the layer alone, among them any lower one that it had itself made. These reactions were searched, unless a note says otherwise: the sort that is fastest on the clean face and up to two others, at the roomiest places that the layer leaves, and the likeliest of a few sorts of attack on the inhibitor. For each, the precursor was lowered into the layer from up to 32 starts, held with its bonds half made, and annealed. The lowest structures were climbed to saddles, or scanned along those bonds. Where the top was low, the precursor was also drawn back out by stages, to look for a higher point on its way in. DFT then converged the best path's top and its products, but didn't follow the path between them. A saddle has a negative curvature in DFT along the reacting bonds, and may have soft unstable motions besides. Where none was reached, the top is a structure that springs held, without the springs' energy, which can lie above or below the true saddle. Where the way in has a top too, the values are for the one whose free energy at 500 K is estimated to be higher, and each rate takes whichever is higher by its own method and temperature. A second learned potential also annealed some of the best structures, and its structure is used where DFT found that clearly lower. A lower pose or path, or another reaction altogether, may exist.", "states": "All of these are r²SCAN+rVV10's, unless a key names another method. An atom's number is its place in the cell, and a bonded neighbour is any atom within about 1.3 times the sum of the covalent radii, which at a saddle can be a mere contact. Energies count from the surface before the step, with any arriving gas far away. Atoms' moments are Hirshfeld's. A slab's gap and edges are those of the whole thin slab at its k-points, surface states and underside included, so they aren't the material's own. The dipole is the whole cell's, and is positive where its positive end is on top. The room above a site is the mean distance to the inhibitors' nearest heavy atom from points 1.5, 3 and 4.5 Å above it, each counted up to 6 Å. Positions are those of the precursor and the atoms that hold it, with the vacuum along +z.", "rates": "Rates are by transition-state theory, from each named method's energies on r²SCAN+rVV10's structures, with a value for each temperature. The spread is the range of the methods' logarithms. rev-vdW-DF2 and optB88-vdW are close kin, so their agreement shows little. Gases are ideal, with their translation, rigid rotation, symmetry number and spin. Calculated vibrations are r²SCAN+rVV10's harmonic ones, of the whole molecule and of the surface's light atoms that it engages. A small imaginary one counts as real, and any under 50 cm⁻¹ is raised to that. Estimated vibrations come from a rule of ours, which turns a gas's rigid motions into soft vibrations and is fitted to calculated ones, so their prefactors are only typical ones. On 919 calculated states, most of them outside that fit, it misses the free energy's thermal part by 12% on average (about 13-fold in a rate at 280 °C), and by far more with bulky ligands, so it's shifted to match a like calculated state where there is one. Every site is taken to cover 0.2 nm², to match the calculated one, to ignore its neighbours and to trap each molecule that strikes it while it's empty. Desorption follows from that by detailed balance. “At once” marks a constant over kT/h, about 10¹³ s⁻¹, where this theory fails and no spread is given. A reaction's rate is how fast an unreacted site is converted for good, if that were its only reaction. A product can fall back until its by-product leaves, or until a further step uses it up, which is assumed to take a second. Only the time that a site spends unreacted is counted, so a rate can exceed that step's. The rate includes the wait for a molecule, so it can't exceed the collisions, and methods that all reach that limit may still differ on the barrier. Tunnelling, other conformers and a weakly bound molecule's free gliding are left out, so the spread isn't the whole error. These are single steps on an ideal face, and not rates of growth."}, "known_errors": ["This method's transition states missed our check against measurements: r²SCAN+rVV10 put 18 of 19, mostly of small molecules on silicon and metals, lower against the gas than experiments do, and was off by 0.38 eV on average (76% of their mean size, or 3.7 decades in a rate at 250 °C), and rev-vdW-DF2 by 0.30 eV (59%). A second check judged r²SCAN+rVV10's mean errors by pass marks that we fixed beforehand. Its measurements are mostly of small molecules, and its desorptions mostly of weakly bound ones, near 200 K. The 55 free-energy barriers to desorption from metals were 22% off, mostly too high, which passes, but is no better than guessing one value for all (rev-vdW-DF2 was 30% off, mostly too low, and misses). Without Au and Ag r²SCAN+rVV10's error is 32%, which would miss. The 31 on bare oxides and graphite were 18% off, which passes (rev-vdW-DF2 was 29% off, and misses). The 20 prefactors of desorption were 1.5 decades off, mostly too high, which only just passes, but is no better than guessing one value for all. The 16 free-energy barriers to a first reaction on metals were 26% off, mostly too low, which misses (rev-vdW-DF2 was 26% off, mostly too low, and misses). The 14 free-energy barriers to a layer's decomposition on metals were 51% off, mostly too high, which misses, and is no better than guessing one value for all (rev-vdW-DF2 was 50% off, and misses). The worst was four times too high, in a perfect layer that left its fragments no free site, and 3 more layers gave no value. The 10 chances that a precursor reacts at a collision were 4.2 decades off, too high in 8, which misses, and is no better than guessing one value for all (rev-vdW-DF2 was 4.0 decades off, too high in 8, and misses). About half of those references are our estimates from the dose that saturates a face, whereas the calculation is for its best site. The 12 chances that H₂ or CH₄ reacts at a collision with a metal were 1.6 decades off, too high in 12, which passes (rev-vdW-DF2 was 1.0 decades off, too high in 10, and passes). The 43 full layers' densities were 27% off, which misses. On metals the outcome was right for 42 of 43 molecules that react on heating, and 18 of 27 that leave whole, which misses. Another 5 of its slowest cases hadn't ended. No rate was checked for a precursor of Mo, Ru or Hf, on a native oxide, or for any precursor on a layer.", "The layer is one packing in a small periodic cell, on an ideal slab, and a missing molecule repeats in every cell. A real layer has a range of gaps, and boundaries and dirt, and can spread aside to make room. A co-reactant can also change it, as by hydrolysing a silane's remaining ligands. So these numbers don't say whether a real film grows. No barrier in a layer has been checked against a measurement.", "Forty cases on layers were searched again, from another seed and with twice the effort. In r²SCAN+rVV10, 76 bound states moved by 0.06 eV on average (5% of the binding), and three were lower by 0.2 to 0.9 eV. 126 reactions' tops moved by 0.15 eV (13% of their mean distance from the gas's level): 12 were lower by 0.2 to 1.3 eV, and 14 higher by 0.2 to 1.0. So the fastest rate at 250 °C moved over a hundredfold on 17 of 75 faces. Both searches share their potentials and their rules for sites, and can miss the same path.", "Outside the rates, energies are electronic ones, extrapolated to no smearing, with no zero-point, thermal or entropy terms and no spin–orbit coupling. They hold for this slab and coverage, and the slab's size wasn't varied for this case.", "These are calculated steps on ideal slabs, and no forecast of whether or where a film grows, even where the methods agree. A rule that we built on such steps called 22 of 50 published cases of selective deposition rightly (44%), where always saying “no selectivity” gets 25.", "The Si₃N₄ slab isn't in its lowest form. The values here count from the slab as it was prepared, unless they say otherwise."], "doubts": ["This is one patch of 1.2 nm² of one glass, whose sites differ from each other and from other patches'. Its top has tetrahedra that share an edge, which may be unusually reactive."], "on_the_full_layer": {"the_layer_alone": {"room_above_the_roomiest_site_Å": 6.0, "gap_eV": {"r²SCAN+rVV10": 3.91, "HSE06-D3(BJ)": 4.53}, "band_edges_from_the_vacuum_eV": {"r²SCAN+rVV10": {"highest_filled": -4.72, "lowest_empty": -0.81}, "HSE06-D3(BJ)": {"highest_filled": -5.35, "lowest_empty": -0.83}}, "dipole_e_Å": 0.37}, "binding": {"value": {"quantity": "adsorption energy of the whole precursor, which is negative where it binds", "eV": {"r²SCAN+rVV10": -0.8, "HSE06-D3(BJ)": -0.73, "optB88-vdW": -0.83, "rev-vdW-DF2": -0.62}, "agreement": "The slab's 4 methods with dispersion agree on the sign, and span 0.21 eV, or 26% of r²SCAN+rVV10's value."}, "held_by": "hydrogen bonding of its O to the face's H", "shortest_distances_Å": {"its O to the face's H": 2.15}, "height_of_its_Ru_above_the_undisturbed_layer's_highest_heavy_atom_Å": -3.3, "bader_charge_of_the_bound_molecule_e": -0.27}, "reactions": [{"sort": "an attack at a C–H bond of the inhibitor's, whose carbon is bonded to C, N and O", "equation": "[C₄H₇O]H* + RuO₄ → [C₄H₇O]ORuO₂(OH)*", "outcome": "DFT converged a saddle, which in the learned potential leads from the whole precursor to the products. On the way in between the inhibitors, the potential found no hump that lay above both its own top of the reaction and a level 1.1 eV under the gas.", "values": [{"quantity": "energy of the saddle, from the layer and the gas apart", "eV": {"r²SCAN+rVV10": -0.15, "HSE06-D3(BJ)": -0.06, "optB88-vdW": -0.24, "rev-vdW-DF2": -0.09}, "agreement": "The slab's 4 methods with dispersion agree on the sign, and span 0.18 eV, or 120% of r²SCAN+rVV10's value."}, {"quantity": "barrier, from the bound precursor to the saddle", "eV": {"r²SCAN+rVV10": 0.65, "HSE06-D3(BJ)": 0.67, "optB88-vdW": 0.59, "rev-vdW-DF2": 0.53}, "agreement": "The slab's 4 methods with dispersion span 0.14 eV, or 22% of r²SCAN+rVV10's value."}, {"quantity": "reaction energy with all the products on the surface, from the layer and the gas apart", "eV": {"r²SCAN+rVV10": -2.09, "HSE06-D3(BJ)": -2.75, "optB88-vdW": -1.84, "rev-vdW-DF2": -1.7}, "agreement": "The slab's 4 methods with dispersion agree on the sign, and span 1.05 eV, or 50% of r²SCAN+rVV10's value."}], "notes": ["In HSE06-D3(BJ) the atoms' moments differ much from r²SCAN+rVV10's in the reaction's top."], "states": [{"state": "the reaction's top", "energy_eV": -0.15, "lengths_Å": {"H118–O120": 1.49, "C109–O121": 3.1, "C109–H118": 1.27}, "height_of_its_Ru_above_the_undisturbed_layer's_highest_heavy_atom_Å": -2.4, "bonded_neighbours_Å": {"C109": "H118 1.27, O110 1.36, N72 1.38, C108 1.54", "H118": "C109 1.27", "O120": "Ru119 1.73", "O121": "Ru119 1.73"}, "bader_charges_e": {"C109": 1.04, "H118": 0.21, "O120": -0.71, "O121": -0.74}, "gap_eV": {"r²SCAN+rVV10": 0.5, "HSE06-D3(BJ)": 1.38}, "dipole_e_Å": 0.07}, {"state": "the products on the surface", "energy_eV": -2.09, "lengths_Å": {"H118–O120": 0.99, "C109–O121": 1.48, "C109–H118": 2.38}, "height_of_its_Ru_above_the_undisturbed_layer's_highest_heavy_atom_Å": -2.2, "bonded_neighbours_Å": {"C109": "O110 1.39, O121 1.48, N72 1.40, C108 1.52", "H118": "O120 0.99", "O120": "H118 0.99, Ru119 1.88", "O121": "C109 1.48, Ru119 1.88"}, "bader_charges_e": {"C109": 1.36, "H118": 0.62, "O120": -1.03, "O121": -0.9}, "gap_eV": {"r²SCAN+rVV10": 0.47, "HSE06-D3(BJ)": 1.32}, "dipole_e_Å": 0.07}], "positions_Å": {"the reaction's top": "N72 12.63 8.98 14.66; C108 11.73 7.35 16.27; C109 11.49 8.39 15.16; O110 10.65 7.96 14.18; H118 10.78 9.16 15.86; Ru119 8.73 10.56 16.40; O120 9.68 9.18 16.86; O121 9.86 11.02 15.17; O122 7.27 10.09 15.66; O123 8.69 11.73 17.61"}}], "not_searched": ["The layer leaves no site for a reaction in which the face's Si–N bond parts.", "The clean face's reaction N–H* + RuO₄ → N–RuO₃(OH)* wasn't searched here."], "rates": {"celsius": [150, 250, 350], "gas_pressure_Pa": 10, "log10_collisions_with_a_site_per_second": [4.3, 4.3, 4.2], "the_whole_molecule": {"vibrations": "estimated", "entropy_of_adsorption_J_per_mol_K_at_250_C_and_1_bar": -141, "desorption": {"log10_prefactor_per_second_at_250_C": 15.4, "arrhenius_activation_energy_eV_at_250_C": {"r²SCAN+rVV10": 0.68, "rev-vdW-DF2": 0.5, "optB88-vdW": 0.71, "HSE06-D3(BJ)": 0.62}, "log10_rate_constant_per_second": {"r²SCAN+rVV10": [7.2, 8.8, 9.9], "rev-vdW-DF2": [9.4, 10.5, 11.3], "optB88-vdW": [6.9, 8.5, 9.6], "HSE06-D3(BJ)": [8.0, 9.5, 10.4], "spread": [2.5, 2.0, 1.7]}}, "log10_share_of_sites_taken_if_it_did_not_react": {"r²SCAN+rVV10": [-2.9, -4.6, -5.6], "rev-vdW-DF2": [-5.1, -6.3, -7.1], "optB88-vdW": [-2.6, -4.3, -5.4], "HSE06-D3(BJ)": [-3.7, -5.2, -6.2], "spread": [2.5, 2.0, 1.7]}}, "reactions": [{"equation": "[C₄H₇O]H* + RuO₄ → [C₄H₇O]ORuO₂(OH)*, where the inhibitor's group is in square brackets", "vibrations": "calculated and estimated", "over_its_transition_state_from_the_bound_molecule": {"log10_prefactor_per_second_at_250_C": 12.7, "arrhenius_activation_energy_eV_at_250_C": {"r²SCAN+rVV10": 0.52, "rev-vdW-DF2": 0.4, "optB88-vdW": 0.45, "HSE06-D3(BJ)": 0.53}, "log10_rate_constant_per_second": {"r²SCAN+rVV10": [6.6, 7.7, 8.5], "rev-vdW-DF2": [7.9, 8.8, 9.5], "optB88-vdW": [7.3, 8.3, 9.0], "HSE06-D3(BJ)": [6.4, 7.6, 8.4], "spread": [1.5, 1.2, 1.1]}}, "log10_reverse_rate_constant_per_second": {"r²SCAN+rVV10": [-9.8, -5.4, -2.4], "rev-vdW-DF2": [-5.9, -2.3, 0.2], "optB88-vdW": [-5.8, -2.2, 0.3], "HSE06-D3(BJ)": [-18.7, -12.6, -8.5], "spread": [12.9, 10.4, 8.8]}, "log10_chance_that_a_colliding_molecule_reacts_before_it_leaves": {"r²SCAN+rVV10": [-0.7, -1.1, -1.3], "rev-vdW-DF2": [-1.4, -1.7, -2.3], "optB88-vdW": [-0.1, -0.4, -1.1], "HSE06-D3(BJ)": [-1.7, -1.9, -2.0], "spread": [1.6, 1.5, 1.2]}, "log10_rate_per_site_per_second": {"r²SCAN+rVV10": [3.6, 3.1, 2.9], "rev-vdW-DF2": [2.9, 2.6, 2.0], "optB88-vdW": [4.2, 3.8, 3.1], "HSE06-D3(BJ)": [2.6, 2.4, 2.2], "spread": [1.6, 1.4, 1.1]}}]}}, "run_times": ["annealing of the layer with the learned potential PET-MAD and D3(BJ) (118 atoms): 681 s on 16 vCPUs (AMD EPYC).", "search for the precursor's poses on the layer with the learned potential PET-MAD and D3(BJ) (123 atoms): 701 s on 16 vCPUs (AMD EPYC).", "search for the precursor's reaction in the layer with the learned potential PET-MAD and D3(BJ) (123 atoms): 2,284 s on 16 vCPUs (AMD EPYC).", "r²SCAN+rVV10 relaxation of a molecule in the DFT code, with the learned potential PET-MAD choosing the steps (5 atoms): 27 s on 8 vCPUs (AMD EPYC).", "r²SCAN+rVV10 single point of a molecule in the DFT code, with a search for lower electronic states (5 atoms): 35 s on 8 vCPUs (AMD EPYC).", "r²SCAN+rVV10 relaxation, with the learned potential PET-MAD choosing the steps, 7 runs (118 to 123 atoms): 25 to 112 s each on 16 vCPUs (AMD EPYC).", "anneals by molecular dynamics, and relaxations with a learned potential, and not DFT, 2 runs (123 atoms): 106 to 129 s each on one shared H100.", "r²SCAN+rVV10 single point, with a search for lower electronic states, 4 runs (118 to 123 atoms): 72 to 203 s each on 16 vCPUs (AMD EPYC, Intel Xeon).", "r²SCAN+rVV10 search for a saddle in the DFT code, with the learned potential PET-MAD choosing the steps (123 atoms): 95 s on 16 vCPUs (AMD EPYC).", "rev-vdW-DF2 single point, with a search for lower electronic states (118 atoms): 38 s on 16 vCPUs (AMD EPYC).", "optB88-vdW single point, with a search for lower electronic states (118 atoms): 30 s on 16 vCPUs (AMD EPYC).", "HSE06-D3(BJ) single point, with a search for lower electronic states (118 atoms): 13 s on one H200.", "rev-vdW-DF2 single point of a molecule in the DFT code, with a search for lower electronic states (5 atoms): 14 s on 8 vCPUs (AMD EPYC).", "optB88-vdW single point of a molecule in the DFT code, with a search for lower electronic states (5 atoms): 13 s on 8 vCPUs (AMD EPYC).", "HSE06-D3(BJ) single point of a molecule in the DFT code, with a search for lower electronic states (5 atoms): 16 s on 8 vCPUs (AMD EPYC).", "rev-vdW-DF2 single points on 3 structures in the DFT code, with a search for lower electronic states (123 atoms): 380 s on 16 vCPUs (Intel Xeon).", "optB88-vdW single points on 3 structures in the DFT code, with a search for lower electronic states (123 atoms): 195 s on 16 vCPUs (AMD EPYC).", "HSE06-D3(BJ) single points on 3 structures in the DFT code, with a search for lower electronic states (123 atoms): 54 s on one H100.", "r²SCAN+rVV10 force constants by finite differences in the DFT code, 2 runs (118 to 123 atoms): 215 to 648 s each on 16 vCPUs (AMD EPYC).", "r²SCAN+rVV10 force constants by finite differences in the DFT code (5 atoms): 96 s on 8 vCPUs (AMD EPYC)."]}